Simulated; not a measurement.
{"formula": "Bi2MnTe4", "space_group": "R-3m", "property": "the optical frequencies, with the atoms that move in each", "method": {"name": "lattice dynamics at Γ, starting from the crystal as relaxed in PBEsol", "program": "our DFT code", "run_in": "PBEsol", "as_run": ["Our DFT code calculated the vibrations at Γ by perturbation theory in PBEsol, for the relaxed crystal, in its magnetic order and averaged over that order's domains."], "in_general": "The harmonic frequencies at the zone centre of the primitive cell are calculated in the ground state's own method and magnetic order, for a metal or an insulator. They leave out the longitudinal shift, anharmonicity and the rest of the zone, so they can't show that a crystal is stable. Against 15 or more crystals' measurements, r²SCAN's and HSE06's highest frequency was typically 2 or 3% off, more if soft. Our DFT code gives the force constants, or VASP the forces on displaced atoms, from which our own scripts take them. The scripts impose the crystal's symmetry and the acoustic sum rule, and find the modes."}, "notes": ["Our DFT code calculated the vibrations at Γ by perturbation theory in PBEsol, for the relaxed crystal, in its magnetic order and averaged over that order's domains."], "structure": {"cell": {"a": 4.272, "c": 40.385}, "sites": [["Bi", "6c", 0, 0, 0.4225], ["Mn", "3a", 0, 0, 0], ["Te", "6c", 0, 0, 0.1328], ["Te", "6c", 0, 0, 0.297]], "relaxed_in": "PBEsol", "starting_structure": "a measured one from the Crystallography Open Database"}, "values": {"lowest_optical_vibration_at_Γ_in_cm⁻¹": 31, "highest_vibration_at_Γ_without_the_longitudinal_shift_in_cm⁻¹": 149}, "notes_on_the_results": {"notes": ["Optical vibrations at Γ in cm⁻¹, each with the element that has the largest share of its kinetic energy: 31 (×2, 68% Bi), 47 (53% Bi), 56 (×2, 57% Te), 78 (×2, 89% Te), 81 (80% Te), 96 (×2, 64% Te), 108 (×2, 79% Te), 113 (100% Te), 128 (59% Mn), 130 (×2, 70% Mn), 146 (53% Te), 149 (37% Te). In a polar crystal these are the transverse frequencies.", "Each element's frequency in cm⁻¹, if one of its atoms moved in every primitive cell, all in step, with the other atoms held, as a root mean square over sites and directions: Bi 77, Mn 120 and Te 90. The root mean square of all the frequencies at Γ, with the three acoustic ones as zero, is 92 cm⁻¹."]}, "run_times": {"this_calculation": ["Our DFT code, PBEsol DFPT Γ-point phonons with their ground state (14 atoms, 96 k-points, spin-polarised): 45 min on 16 vCPUs (AMD EPYC).", "Our DFT code, PBEsol DFPT Γ-point phonons with their ground state (14 atoms, 360 k-points, spin-polarised): 1.7 h on 32 vCPUs (AMD EPYC).", "Together these used 66 vCPU-hours."]}}